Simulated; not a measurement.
{"formula": "LaCuO3", "space_group": "Pm-3m", "property": "Bader charges", "method": {"name": "r²SCAN, with Bader's analysis of the density", "program": "our DFT code", "known_error": "In our tests on over 100 crystals, our DFT code's and VASP's mean charges of an element differed by 0.01 e in the median, and by about 0.3 e at most, in perchlorates, where our DFT code's match a calculation with all the electrons."}, "notes": ["A Bader charge is not an oxidation state: in a salt it's usually smaller, and in an alloy it also counts how the atoms share the space.", "Our own script averages the atoms' charges, and gives any maximum of the density on a bond between two like atoms of a non-metal or metalloid to those atoms.", "The remaining notes are on the crystal's structure and ground state.", "A real form can lie above another if it is made at high pressure or temperature. DFT can also misrank two forms, as r²SCAN puts rutile above anatase, and hcp Co above bcc.", "r²SCAN can choose the wrong magnetic order, or give one to a crystal that really has none."], "caution": "The crystal's structure or ground state is in some doubt; see the notes after the results.", "structure": {"cell": {"a": 3.841}, "sites": [["La", "1a", 0, 0, 0], ["Cu", "1b", 0.5, 0.5, 0.5], ["O", "3c", 0, 0.5, 0.5]], "relaxed_in": "r²SCAN", "starting_structure": "a measured one from the Crystallography Open Database"}, "values": {"mean_charges_e": {"La": 2.18, "Cu": 1.42, "O": -1.2}, "mean_basin_volumes_Å3": {"La": 17.2, "Cu": 6.8, "O": 10.9}}, "ground_state": {"method": "r²SCAN", "program": "our DFT code", "energy_above_hull_meV_per_atom": 18, "magnetic_order": "antiferromagnetic"}, "notes_on_the_results": {"notes": ["The remaining notes are on the crystal's structure and ground state.", "The crystal's relaxation began in space group P4/mmm with 5 atoms in the primitive cell, and ended within 0.03 Å of the higher symmetry of space group Pm-3m.", "The crystal lies 18 meV per atom above another structure of this formula, a measured one (COD 1551940) in space group R-3c.", "Without a U, the gap in r²SCAN of a compound with moments on an open d shell can be several times too narrow."]}, "run_times": {"this_property": ["Our DFT code, r²SCAN single point with Bader charges (10 atoms, 7×7×7 k-mesh, spin-polarised): 17 s on 4 vCPUs (AMD EPYC)."]}}